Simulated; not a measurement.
{"formula": "MgAl2Te2Se2", "space_group": "C2", "property": "piezoelectric response", "method": {"name": "r²SCAN+rVV10, from the Berry phases and stresses of strained cells, the Born charges and the vibrations at Γ, at 0 K, with the response to a field in r²SCAN", "program": "dft", "known_error": "In our tests of r²SCAN on three crystals like wurtzite, d₃₃ was 2 to 20% from the measured one, and a soft crystal's coefficients, or those whose electrons' and atoms' parts largely cancel, can be much further off."}, "notes": ["The coefficients are the independent ones of one domain, in Voigt's notation, with x along a and y in the plane of a and b. e is for a held strain, and d for a free crystal. Both change sign in the inverted crystal.", "The values leave out spin–orbit coupling.", "The remaining notes are on the crystal's structure and ground state.", "The gap in r²SCAN+rVV10 is typically 20 to 30% too narrow, by our tests.", "With spin–orbit coupling a gap in r²SCAN+rVV10 is usually too narrow, so it needn't be nearer the real one than the gap without."], "caution": "Some of these results are doubtful; see the notes after them.", "values": {"largest_longitudinal_e_C_per_m2": 0.18, "largest_longitudinal_d_pC_per_N": 3.3, "largest_shear_d_pC_per_N": 7.5, "size_of_hydrostatic_d_pC_per_N": 0.2, "largest_longitudinal_g_mV_m_per_N": 46.0, "largest_thickness_coupling_k2_percent": 0.6, "largest_shear_thickness_coupling_k2_percent": 1.2, "largest_clamped_film_e31f_C_per_m2": 0.24, "largest_harvesting_figure_GPa": 0.81, "e_C_per_m2": {"e14": 0.0, "e16": 0.13, "e21": 0.21, "e22": -0.04, "e23": -0.14, "e25": 0.03, "e34": -0.11, "e36": 0.02}, "d_pC_per_N": {"d14": 0.2, "d16": 4.7, "d21": 4.4, "d22": -2.1, "d23": -2.5, "d25": 2.8, "d34": -3.7, "d36": 0.8}, "elastic_constants_GPa": {"C11": 73.2, "C12": 31.3, "C13": 14.3, "C22": 47.9, "C23": 29.9, "C33": 56.4, "C44": 29.4, "C55": 14.8, "C66": 27.9, "C15": -2.4, "C25": -0.6, "C35": 1.3, "C46": -0.3}}, "structure": {"cell": {"a": 8.35, "b": 11.125, "c": 5.927, "beta": 133.2}, "sites": [["Mg", "2a", 0, 0, 0], ["Al", "2a", 0, 0.4936, 0], ["Al", "2b", 0, 0.7287, 0.5], ["Te", "4c", 0.2256, 0.3515, 0.4817], ["Se", "4c", 0.2258, 0.6212, 0.984]], "relaxed_in": "r²SCAN+rVV10", "starting_structure": "a calculated one from the Open Quantum Materials Database"}, "ground_state": {"method": "r²SCAN+rVV10", "program": "dft", "energy_above_hull_meV_per_atom": 14, "magnetic_order": "none"}, "notes_on_the_results": {"notes": ["The longitudinal e is largest in size along (x, y, z) = (0.83, 0.55, 0.06), at +0.18 C/m². Of that, −0.48 comes from the electrons with the atoms held, and +0.66 from the atoms' shifts.", "A plate's most nearly longitudinal thickness vibration has a coupling k² of up to 0.6%, with the plate's normal along (x, y, z) = (0.82, 0.57, 0.09). Along it, the static permittivity with the cell held is 7.9, and the stiffness against stretching is 76 GPa. A shear thickness vibration's k² is up to 1.2%, with the normal along (x, y, z) = (0.47, 0.69, 0.56). Its motion is along (x, y, z) = (0.77, 0.00, −0.64), with an e of 0.16 C/m² in size and a stiffness at zero field of 26.4 GPa. The static permittivity along that normal is 8.1.", "In a film that its substrate holds in the plane, the transverse coefficient e₃₁,f, which is the charge on its faces for a stretch in the plane, is up to 0.24 C/m² in size, with the film's normal along b. With that normal, e₃₁,f is +0.24 C/m² for a stretch along (x, y, z) = (1.00, 0.00, 0.08), against −0.12 for one across that. Of the +0.24, −0.41 comes from the electrons with the atoms held, and +0.65 from the atoms' shifts, to which the vibration at 295 cm⁻¹ (75% Al and 17% Se, by kinetic energy) gives +0.39. The harvesting figure e₃₁,f²/ε is up to 0.81 GPa, with the normal along b, where the film's relative permittivity is 8.3.", "In size, the largest longitudinal d is 3.3 pC/N, along (x, y, z) = (0.85, 0.52, 0.10). The largest voltage coefficient g of a plate with electrodes on its faces, which is d over the free crystal's permittivity, both along its normal, is 46.0 mV m/N, along (x, y, z) = (0.85, 0.51, 0.10). The largest shear coefficient of any cut is 7.5 pC/N in size, with the field along b, and the shear in the plane normal to the field. The hydrostatic coefficient, which is the polarisation that an equal pressure on all sides gives, is 0.2 pC/N in size. For a field along the polar axis, in whichever sense gives the larger result, the least of the three principal strain coefficients is −2.8 pC/N.", "The electrons' and the atoms' parts largely cancel, so e and the figures that follow from it are rough."]}, "run_times": {"this_property": ["r²SCAN+rVV10 finite-difference Γ-point phonons with their ground state (7 atoms, 75 k-points): 55 s on 16 vCPUs (AMD EPYC).", "r²SCAN DFPT permittivity and Born charges with their ground state (7 atoms, 75 k-points, further k-points of its own for the field's response): 32 s on 16 vCPUs (AMD EPYC).", "r²SCAN+rVV10 single point with Berry-phase polarisation, 9 runs (7 atoms, 5×5×5 k-mesh): 19 to 30 s each on 4 vCPUs (AMD EPYC), summing to 3.6 min.", "Together these used 37 vCPU-minutes."]}}